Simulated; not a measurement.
{"material": "amorphous Sn₇₅Zn₁₅In₁₀ oxide", "family": "amorphous oxide semiconductors", "design": {"base": "Sn", "second": "Zn", "second_percent": 15, "third": "In", "third_percent": 10, "fourth": null, "fourth_percent": 0}, "nominal_atomic_percent": {"In": 3.57, "O": 64.29, "Sn": 26.79, "Zn": 5.36}, "method": "One cell of this glass, which learned potentials quenched from the melt and DFT then relaxed. One cell's values scatter about the glass's. Springs kept the hot anions from pairing. So fast a quench leaves more disorder than a real glass has, and the composition may really crystallise or unmix. VASP then calculated the cells in r²SCAN+rVV10 at one k-point, without spin. A cell counts as relaxed if no force is over 0.15 eV/Å. A learned potential proposes how the ions follow a strain or a field, and directions in which it slides are pinned. That can leave one cell's modulus a fifth too high. The moduli are Voigt's averages, an upper bound. Neighbours are counted within 1.32 times the cation's usual distance to its three nearest anions, and their means are over the cations. The mean bond length averages each kind of bond's median. The formation energy is from the elements' crystals and molecules, whose runs had their own cutoff and k-meshes, with no correction. The electrons' responses are plain r²SCAN's. ε∞ is from our DFT code, by perturbation theory on a 3×3×3 mesh, with the cells as VASP had relaxed them. The ions' part of κ is VASP's, with Born charges from a finite field at one k-point. The spectrum is VASP's, of independent electrons on a 3×3×3 mesh, with the empty bands raised by HSE06's shift. Tauc's line is fitted where α is 30,000 to 200,000 per cm, and no gap is given where it ends well below the cells' lowest transitions. The index is at 633 nm, from our DFT code's ε∞, with that spectrum's dispersion.", "check_against_measurements": {"summary": "Against measurements on dense films and bulk glasses of oxides and oxynitrides, this method's mean error, and its root-mean-square error in a change, were: density 1% low and 5% (45 cases); Young's modulus 18% low and 21% (29 cases); index 1% high and 3% (34 cases); dielectric constant κ 3% low and 37% (76 cases); Tauc gap 13% low and 23% (31 cases, and 1 with no value). Over amorphous materials of all sorts, they were 1% high and 2% for 50 bond lengths, and 1% high and 13% for 53 coordination numbers. No formation energy or thermal conductivity was compared. Those cases had ε∞ from VASP's finite field at one k-point, so the index and κ with our DFT code's ε∞ haven't been compared with measurements.", "properties": {"density": {"bar": "met", "least_change_taken_as_resolved": "12%"}, "Young's modulus": {"bar": "missed, with an error in a change of 21% (23% among films), against a bar of 11% and 64% for predicting no change", "least_change_taken_as_resolved": "26%"}, "refractive index": {"bar": "missed, with an error in a change of 4.1% among films, against a bar of 3.5% and 19% for predicting no change", "least_change_taken_as_resolved": "7%"}, "dielectric constant κ": {"bar": "missed, with an error in a change of 37% (45% among films), against a bar of 15% and 90% for predicting no change", "least_change_taken_as_resolved": "57%"}, "mean bond length": {"bar": "missed, with an error in a change of 2.7% among films, against a bar of 2% and 22% for predicting no change", "least_change_taken_as_resolved": "4%"}, "mean coordination number": {"bar": "missed, with an error in a change of 13% (15% among films), against a bar of 10% and 69% for predicting no change", "least_change_taken_as_resolved": "17%"}}}, "atoms_in_the_cell": {"In": 4, "O": 65, "Sn": 27, "Zn": 5}, "density_g_per_cm3": 6.489, "youngs_modulus_gpa": 120.182, "mean_coordination": 5.722, "mean_bond_length_angstrom": 2.075, "formation_energy_ev_per_atom": -1.732, "static_dielectric_constant": 14.778, "refractive_index": 2.12, "bulk_modulus_gpa": 104.657, "shear_modulus_gpa": 45.92, "electronic_dielectric_constant": 4.272, "hse06_gap_between_levels_at_gamma_ev": 2.371, "failures": [], "structure_from_the_learned_potential": {"cubic_cell_side_angstrom": 10.876, "positions_angstrom": {"In": [[6.099, 6.931, 9.917], [2.631, 0.723, 4.922], [5.022, 2.837, 5.46], [3.806, 5.76, 7.097]], "O": [[4.847, 3.886, 7.25], [5.895, 0.556, 4.834], [2.918, 6.28, 0.537], [3.729, 3.591, 1.329], [9.755, 4.006, 7.802], [3.567, 2.326, 9.542], [6.497, 2.388, 9.464], [9.941, 9.762, 7.648], [1.066, 3.976, 10.304], [8.668, 1.736, 3.841], [3.073, 8.921, 1.665], [9.267, 0.418, 1.262], [9.936, 3.283, 2.075], [2.323, 7.214, 4.039], [4.403, 0.376, 0.715], [9.581, 5.849, 1.725], [7.063, 4.854, 1.859], [4.967, 7.508, 2.938], [2.924, 2.914, 4.589], [7.683, 5.138, 6.94], [2.996, 7.608, 6.462], [1.362, 1.841, 1.828], [10.679, 3.666, 4.993], [9.293, 2.961, 10.302], [1.838, 5.243, 6.356], [1.211, 3.011, 7.654], [10.732, 6.506, 7.313], [7.645, 5.383, 9.561], [1.499, 10.87, 7.051], [7.776, 7.988, 9.002], [9.58, 1.538, 6.568], [1.99, 10.105, 10.534], [8.839, 0.882, 9.094], [4.978, 6.0, 5.269], [8.398, 4.614, 4.226], [3.633, 9.808, 5.155], [4.608, 8.32, 10.437], [6.825, 10.677, 10.201], [6.723, 2.122, 1.339], [10.536, 6.562, 4.428], [0.596, 0.949, 4.503], [4.406, 10.476, 8.452], [7.048, 10.663, 7.149], [1.252, 4.933, 2.555], [5.128, 4.837, 10.193], [0.236, 8.826, 5.297], [5.63, 2.845, 3.476], [1.558, 8.17, 8.843], [9.064, 8.341, 2.56], [3.926, 1.315, 6.51], [5.658, 6.395, 7.934], [5.695, 8.534, 5.927], [8.977, 10.157, 4.933], [2.706, 5.439, 8.878], [8.451, 7.61, 6.51], [7.52, 7.177, 4.178], [0.567, 10.317, 2.31], [6.805, 7.699, 0.863], [3.515, 0.678, 3.026], [10.308, 5.845, 9.699], [0.749, 7.804, 0.95], [9.885, 9.39, 10.14], [7.177, 2.636, 6.141], [0.739, 1.039, 9.341], [6.325, 10.138, 2.376]], "Sn": [[3.135, 4.203, 10.422], [10.171, 9.278, 1.198], [10.425, 1.324, 2.713], [7.775, 0.806, 5.475], [8.005, 1.427, 10.844], [8.887, 3.688, 5.96], [1.163, 7.102, 5.801], [1.948, 6.796, 2.192], [6.664, 6.753, 6.07], [6.308, 4.224, 8.566], [10.255, 2.178, 8.523], [10.185, 4.473, 0.337], [5.039, 10.384, 6.545], [10.684, 10.701, 5.986], [5.48, 0.996, 2.66], [8.914, 6.435, 8.273], [10.276, 4.833, 3.421], [0.666, 9.953, 8.931], [2.579, 8.127, 10.519], [4.146, 7.886, 4.713], [7.705, 6.657, 2.26], [0.822, 4.992, 8.315], [5.162, 8.85, 1.478], [9.241, 8.159, 4.659], [2.389, 0.091, 1.438], [8.174, 9.911, 8.726], [5.058, 0.917, 9.758]], "Zn": [[2.47, 3.23, 2.717], [1.52, 3.424, 5.749], [5.58, 3.979, 1.182], [7.577, 3.263, 3.007], [2.494, 1.522, 8.102]]}}, "structure_relaxed_by_dft": {"cubic_cell_side_angstrom": 10.879, "positions_angstrom": {"In": [[6.107, 6.928, 9.922], [2.631, 0.726, 4.925], [5.012, 2.87, 5.456], [3.807, 5.772, 7.11]], "O": [[4.844, 3.892, 7.257], [5.906, 0.543, 4.822], [2.914, 6.278, 0.544], [3.725, 3.585, 1.328], [9.75, 4.01, 7.803], [3.576, 2.327, 9.535], [6.503, 2.378, 9.449], [9.948, 9.765, 7.646], [1.071, 3.972, 10.312], [8.667, 1.725, 3.835], [3.076, 8.928, 1.676], [9.266, 0.423, 1.255], [9.949, 3.284, 2.081], [2.31, 7.22, 4.04], [4.399, 0.404, 0.717], [9.585, 5.85, 1.726], [7.07, 4.853, 1.853], [4.957, 7.488, 2.94], [2.923, 2.92, 4.59], [7.693, 5.14, 6.927], [2.996, 7.624, 6.468], [1.36, 1.837, 1.818], [10.685, 3.664, 4.997], [9.298, 2.965, 10.306], [1.839, 5.254, 6.364], [1.209, 3.021, 7.664], [10.732, 6.519, 7.321], [7.653, 5.377, 9.557], [1.508, 0.001, 7.043], [7.79, 7.988, 9.025], [9.584, 1.542, 6.571], [2.001, 10.105, 10.532], [8.839, 0.885, 9.088], [4.975, 5.987, 5.27], [8.403, 4.607, 4.225], [3.64, 9.812, 5.139], [4.605, 8.312, 10.437], [6.826, 10.674, 10.205], [6.727, 2.117, 1.344], [10.528, 6.559, 4.443], [0.589, 0.95, 4.498], [4.412, 10.471, 8.444], [7.054, 10.658, 7.147], [1.253, 4.937, 2.558], [5.13, 4.836, 10.194], [0.238, 8.833, 5.298], [5.629, 2.851, 3.475], [1.561, 8.167, 8.832], [9.074, 8.341, 2.572], [3.948, 1.321, 6.504], [5.665, 6.406, 7.933], [5.698, 8.531, 5.927], [8.974, 10.158, 4.936], [2.705, 5.457, 8.89], [8.446, 7.625, 6.523], [7.517, 7.17, 4.183], [0.564, 10.315, 2.31], [6.806, 7.693, 0.873], [3.513, 0.678, 3.032], [10.31, 5.849, 9.709], [0.744, 7.809, 0.951], [9.891, 9.394, 10.139], [7.174, 2.638, 6.136], [0.738, 1.038, 9.348], [6.309, 10.128, 2.38]], "Sn": [[3.14, 4.196, 10.419], [10.161, 9.283, 1.199], [10.427, 1.327, 2.708], [7.778, 0.807, 5.475], [8.004, 1.431, 10.838], [8.891, 3.682, 5.959], [1.159, 7.109, 5.807], [1.941, 6.801, 2.19], [6.665, 6.75, 6.069], [6.309, 4.218, 8.573], [10.259, 2.182, 8.531], [10.195, 4.473, 0.342], [5.046, 10.385, 6.533], [10.686, 10.707, 5.984], [5.476, 0.995, 2.656], [8.917, 6.436, 8.275], [10.282, 4.834, 3.429], [0.673, 9.956, 8.929], [2.577, 8.122, 10.517], [4.139, 7.885, 4.714], [7.715, 6.652, 2.267], [0.823, 5.001, 8.321], [5.158, 8.83, 1.482], [9.237, 8.163, 4.672], [2.392, 0.088, 1.439], [8.179, 9.91, 8.728], [5.059, 0.91, 9.756]], "Zn": [[2.465, 3.234, 2.717], [1.528, 3.431, 5.757], [5.57, 3.988, 1.211], [7.579, 3.259, 3.001], [2.504, 1.528, 8.092]]}}, "run_times": ["r²SCAN response to a field in our DFT code, 4 runs (98 to 103 atoms): 29 to 31 s each on one H100."]}